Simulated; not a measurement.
{"material": "amorphous SiO₂/largely crystalline HfO₂ with an oxide layer of Zr, at 10.9×10¹⁴ cations/cm²", "family": "thinner and thicker dipole layers between amorphous silica and largely crystalline hafnia", "design": {"dopant": "Zr", "codopant": null, "share": 50, "cations": 12}, "added_cations_1e14_per_cm2": {"Zr": 10.88}, "method": "Learned potentials made this structure. NEP89 quenched the two films, and PET-MAD relaxed them, and then, with every mass set to 25 u, melted the middle of the stack at 5000 K, held it at 3200 K for 4.5 ps, cooled it to 1400 K in 9 ps and then to 100 K, and relaxed it. r²SCAN at 500 eV (PAW, Γ point, dipole correction) then relaxed it for up to 12 steps, towards 0.12 eV/Å. Atoms tagged 0 stayed where the potentials put them, and those tagged 2 moved as one body. The undoped stacks' and crystalline oxides' values were calculated beforehand in the DFT code, with the same PAW files. A threshold shift is the vacuum step of a blank, which is the same stack with a layer of HfO₂, less this stack's. The blank's layer has as many cations as this one. What HSE06 adds to the blank is taken from a blank with eight. No cell was tested for whether bonds still join the silica to the hafnia.", "check_against_measurements": "At this dose the method failed its check. With La, Al and Y, mean shifts from the blank were 0.37 V off, where predicting no shift gives 0.29, though the three came out in the measured order. From the stack with no layer, which wasn't the check's zero, they were 0.20 V off. The measured values were interpolated or scaled from other doses, and the other elements and quantities are unchecked at this one. No measured shift was compared for Zr.", "limits": "There is no silicon channel, gate metal or fixed charge, and the layer was put at the interface by hand. The potentials have no explicit long-range electrostatics. PET-MAD's energies favour large dipoles more than r²SCAN's do, so it probably exaggerates differences between layers. The slab's free faces can set its gap. The melt's height is fixed by an assumed volume for each oxide, which the added thickness mostly repeats.", "note": "This is one small glass. Its step scatters from glass to glass by 0.6 to 1.2 V, depending on the layer, so only the mean of many is a prediction. A state's shares are as the DFT code divides it among the atoms, and another division would give other shares.", "zero_of_the_shifts": "The blank only adds HfO₂ to HfO₂, which should shift nothing, yet its vacuum step lies 0.41 ± 0.05 V from that of the stack with no layer, for an unknown cause. So the zero of these shifts is unsure by about that much, and those from the blank were mostly more negative than the measured ones. This layer's mean shift is negative from the blank and positive from the stack with no layer, so the calculation doesn't show which way it moves a threshold.", "threshold_shift_of_all_cells_V": {"mean": -0.118, "standard_error": 0.066, "cells": 128, "mean_from_the_stack_with_no_layer": 0.292}, "r2SCAN": {"vacuum_step_hafnia_less_silica_eV": -1.101, "slab_gap_eV": 3.85, "highest_filled_state_shares": {"O": 0.94, "Si": 0.0, "Hf": 0.04, "Zr": 0.02}, "lowest_empty_state_shares": {"O": 0.34, "Si": 0.0, "Hf": 0.03, "Zr": 0.63}, "threshold_shift_V": -0.731, "largest_force_left_eV_per_angstrom": 0.046, "dopants": {"Zr": {"effective_coordination_number": 4.97, "oxygen_bond_angstrom": 2.067, "share_of_its_oxygens_on_Si": 0.26, "share_of_its_oxygens_on_Hf": 0.49}}, "Si_O_Si_bridges": 43, "oxygens_on_one_Si": 10, "O_O_bonds": 0}, "structure_from_the_learned_potentials": {"cell_angstrom": [10.5, 10.5, 31.0], "elements": "O Si O Si O O O Si Si Si Si O O O O O O O Si O O O O O O O O Si Si O O O Si Si Si Si O O O O O Si O Si Si O O Si O O O Si Si Si O O Si O O O O O O O O O O Si Si O O Si O O O Hf Hf O O O O Hf Hf O O Hf O O O Hf Hf O Hf O O O O O O Hf Hf Hf O Hf Hf O O O O O O O O O Hf Hf Hf O O O O Hf Hf O O O Hf O O Hf O Hf Hf O Hf O O O O Hf O O O O Zr O Zr O O O O O Zr O O O Zr Zr O Zr O Zr O Zr O Zr Zr O O O O O O O O Zr O Zr O O", "tags": "000111001000100001110011001000101100001100001110000111111100111110111110122111221122221221111121112222111211111111122221222222111121212122122222111111111111111111111111111111111111", "positions_angstrom": [[5.39, 8.342, 6.038], [2.246, 3.444, 6.122], [2.34, 6.485, 8.106], [2.019, 8.913, 11.716], [9.169, 5.19, 10.895], [8.557, 7.532, 12.491], [1.194, 2.421, 5.404], [0.856, 8.887, 6.62], [7.798, 4.544, 10.312], [4.861, 2.137, 6.736], [2.404, 6.354, 6.476], [0.125, 1.775, 7.729], [0.676, 8.161, 12.239], [1.341, 10.381, 6.182], [5.27, 7.155, 8.353], [6.27, 3.005, 6.748], [5.158, 4.375, 8.596], [3.341, 3.862, 10.291], [1.282, 1.553, 11.554], [5.274, 6.99, 12.927], [3.773, 2.955, 5.829], [7.704, 4.504, 8.632], [9.375, 9.604, 15.984], [3.609, 4.883, 12.807], [3.962, 6.274, 6.108], [1.108, 8.76, 8.218], [2.386, 8.203, 10.298], [6.443, 4.4, 7.601], [5.823, 9.786, 6.651], [7.312, 9.922, 6.062], [9.423, 9.475, 10.788], [1.628, 7.661, 5.882], [4.365, 5.888, 13.846], [6.8, 1.767, 10.979], [0.986, 2.712, 8.709], [5.941, 8.342, 9.209], [6.418, 5.698, 6.609], [5.719, 9.681, 8.28], [1.722, 0.007, 11.763], [0.665, 6.053, 16.029], [4.353, 1.982, 8.287], [0.433, 1.247, 6.226], [5.031, 0.62, 6.178], [8.786, 10.09, 6.615], [10.408, 10.034, 14.778], [5.247, 8.452, 10.677], [5.796, 9.591, 13.07], [1.553, 7.498, 9.119], [9.752, 8.802, 6.352], [9.444, 0.815, 5.763], [1.853, 4.984, 5.786], [2.677, 4.076, 11.766], [0.179, 5.16, 10.367], [4.944, 8.503, 12.281], [10.307, 1.909, 12.113], [2.303, 2.594, 12.308], [9.632, 8.693, 12.218], [5.404, 2.366, 10.517], [0.121, 3.906, 9.356], [8.699, 10.322, 8.23], [7.539, 8.322, 9.46], [6.732, 5.28, 11.265], [5.668, 5.18, 14.565], [0.348, 6.612, 9.692], [1.473, 1.797, 9.947], [2.088, 3.343, 7.72], [1.31, 4.932, 11.502], [8.278, 9.766, 9.685], [4.498, 3.15, 9.424], [7.94, 2.938, 10.788], [7.273, 0.392, 10.316], [5.295, 6.881, 6.751], [1.442, 0.173, 17.943], [7.692, 0.492, 25.592], [7.364, 9.242, 23.779], [4.667, 5.702, 21.414], [6.834, 0.542, 19.845], [6.034, 7.563, 21.919], [10.133, 0.497, 25.541], [4.836, 9.248, 23.582], [5.211, 0.399, 18.338], [1.908, 0.429, 20.121], [1.002, 3.992, 24.067], [2.442, 3.991, 25.594], [4.883, 7.496, 25.541], [8.838, 5.742, 25.167], [3.235, 9.264, 19.76], [7.692, 3.992, 25.596], [2.115, 2.242, 23.78], [4.292, 2.343, 21.568], [7.079, 3.753, 20.063], [5.199, 4.256, 17.643], [9.902, 2.398, 21.43], [5.88, 0.414, 21.767], [2.442, 0.491, 25.594], [2.841, 2.142, 16.693], [8.926, 4.288, 20.71], [3.27, 0.526, 21.639], [7.364, 2.243, 23.78], [3.587, 5.741, 25.168], [3.588, 9.24, 25.167], [6.252, 3.993, 24.069], [3.937, 0.924, 14.216], [10.223, 5.708, 21.41], [9.894, 9.054, 21.543], [2.114, 9.242, 23.779], [7.252, 2.376, 18.438], [3.506, 4.067, 21.794], [8.811, 7.21, 21.388], [0.359, 1.849, 19.792], [5.812, 8.983, 19.795], [3.493, 7.49, 21.632], [0.458, 0.484, 21.897], [8.031, 1.92, 20.869], [4.626, 2.325, 17.841], [1.001, 0.492, 24.068], [8.838, 2.242, 25.169], [10.133, 3.997, 25.538], [10.087, 2.249, 23.583], [0.812, 7.484, 21.912], [7.693, 7.492, 25.593], [1.002, 7.492, 24.066], [8.838, 9.242, 25.168], [2.442, 7.49, 25.592], [10.086, 9.251, 23.582], [10.086, 5.751, 23.582], [4.571, 9.224, 21.488], [5.857, 7.53, 17.295], [8.198, 9.6, 20.672], [7.295, 7.599, 20.137], [2.114, 5.74, 23.779], [2.557, 0.517, 15.496], [6.252, 7.492, 24.068], [2.908, 2.03, 19.3], [6.251, 0.491, 24.067], [6.406, 5.739, 19.98], [7.365, 5.741, 23.781], [10.133, 7.497, 25.538], [2.977, 7.484, 17.907], [3.587, 2.241, 25.169], [4.837, 2.248, 23.585], [4.882, 3.996, 25.54], [4.883, 0.494, 25.54], [4.836, 5.751, 23.584], [10.132, 9.776, 18.044], [1.278, 9.137, 14.988], [4.458, 8.97, 17.981], [8.409, 4.404, 13.531], [0.631, 0.983, 14.877], [3.55, 9.476, 16.3], [5.774, 1.933, 16.122], [3.404, 6.588, 14.902], [1.983, 7.512, 16.108], [0.471, 6.207, 19.602], [0.501, 9.298, 19.908], [6.653, 10.024, 15.814], [2.274, 7.265, 19.897], [1.011, 2.38, 17.884], [0.279, 4.144, 17.9], [7.776, 1.318, 16.819], [9.564, 9.807, 13.412], [8.704, 2.524, 13.147], [7.957, 10.257, 18.159], [7.385, 6.058, 13.151], [6.088, 3.952, 21.888], [7.606, 8.427, 16.484], [6.259, 5.54, 16.621], [8.062, 5.202, 17.262], [3.479, 5.784, 19.822], [7.53, 6.989, 15.148], [5.423, 2.419, 19.93], [6.827, 1.669, 12.605], [0.638, 3.964, 21.969], [9.792, 1.433, 17.298], [8.121, 1.642, 14.792], [5.889, 0.726, 14.334], [3.353, 8.667, 12.586], [10.018, 5.992, 17.65], [8.449, 7.679, 18.345], [0.413, 8.021, 17.491]]}, "structure_after_r2SCAN": {"cell_angstrom": [10.5, 10.5, 31.0], "elements": "O Si O Si O O O Si Si Si Si O O O O O O O Si O O O O O O O O Si Si O O O Si Si Si Si O O O O O Si O Si Si O O Si O O O Si Si Si O O Si O O O O O O O O O O Si Si O O Si O O O Hf Hf O O O O Hf Hf O O Hf O O O Hf Hf O Hf O O O O O O Hf Hf Hf O Hf Hf O O O O O O O O O Hf Hf Hf O O O O Hf Hf O O O Hf O O Hf O Hf Hf O Hf O O O O Hf O O O O Zr O Zr O O O O O Zr O O O Zr Zr O Zr O Zr O Zr O Zr Zr O O O O O O O O Zr O Zr O O", "tags": "000111001000100001110011001000101100001100001110000111111100111110111110122111221122221221111121112222111211111111122221222222111121212122122222111111111111111111111111111111111111", "positions_angstrom": [[5.39, 8.342, 6.038], [2.246, 3.444, 6.122], [2.34, 6.485, 8.106], [2.117, 8.845, 11.685], [9.184, 5.154, 10.904], [8.655, 7.463, 12.384], [1.194, 2.421, 5.404], [0.856, 8.887, 6.62], [7.837, 4.472, 10.289], [4.861, 2.137, 6.736], [2.404, 6.354, 6.476], [0.125, 1.775, 7.729], [0.76, 8.088, 12.155], [1.341, 10.381, 6.182], [5.27, 7.155, 8.353], [6.27, 3.005, 6.748], [5.158, 4.375, 8.596], [3.328, 3.815, 10.242], [1.363, 1.472, 11.493], [5.384, 6.87, 12.86], [3.773, 2.955, 5.829], [7.704, 4.504, 8.632], [9.497, 9.405, 15.811], [3.716, 4.764, 12.713], [3.962, 6.274, 6.108], [1.108, 8.76, 8.218], [2.465, 8.171, 10.25], [6.443, 4.4, 7.601], [5.823, 9.786, 6.651], [7.312, 9.922, 6.062], [9.504, 9.409, 10.688], [1.628, 7.661, 5.882], [4.516, 5.726, 13.741], [6.848, 1.733, 10.932], [0.986, 2.712, 8.709], [5.941, 8.342, 9.209], [6.418, 5.698, 6.609], [5.719, 9.681, 8.28], [1.849, -0.058, 11.712], [0.734, 5.844, 15.719], [4.353, 1.982, 8.287], [0.433, 1.247, 6.226], [5.031, 0.62, 6.178], [8.786, 10.09, 6.615], [10.525, 9.901, 14.637], [5.244, 8.404, 10.655], [5.925, 9.449, 12.988], [1.553, 7.498, 9.119], [9.752, 8.802, 6.352], [9.444, 0.815, 5.763], [1.853, 4.984, 5.786], [2.703, 4.008, 11.73], [0.202, 5.145, 10.384], [5.015, 8.379, 12.259], [10.378, 1.791, 12.016], [2.35, 2.524, 12.268], [9.719, 8.623, 12.11], [5.461, 2.364, 10.486], [0.121, 3.906, 9.356], [8.699, 10.322, 8.23], [7.541, 8.294, 9.434], [6.749, 5.148, 11.248], [5.816, 4.994, 14.425], [0.363, 6.604, 9.717], [1.521, 1.76, 9.896], [2.088, 3.343, 7.72], [1.338, 4.884, 11.506], [8.3, 9.722, 9.665], [4.521, 3.138, 9.415], [8.023, 2.86, 10.703], [7.292, 0.326, 10.32], [5.295, 6.881, 6.751], [1.602, -0.11, 17.734], [7.752, 0.126, 25.332], [7.424, 8.876, 23.519], [4.738, 5.347, 21.143], [6.957, 0.201, 19.651], [6.112, 7.211, 21.662], [10.193, 0.131, 25.282], [4.896, 8.883, 23.323], [5.367, 0.102, 18.109], [2.03, 0.099, 19.93], [1.062, 3.626, 23.808], [2.502, 3.625, 25.334], [4.943, 7.131, 25.281], [8.898, 5.377, 24.908], [3.339, 8.951, 19.526], [7.752, 3.626, 25.336], [2.175, 1.876, 23.52], [4.36, 1.989, 21.294], [7.189, 3.435, 19.832], [5.376, 3.962, 17.497], [9.999, 2.053, 21.192], [5.967, 0.052, 21.52], [2.502, 0.126, 25.334], [2.993, 1.874, 16.558], [9.049, 3.937, 20.428], [3.358, 0.147, 21.459], [7.424, 1.878, 23.521], [3.647, 5.376, 24.909], [3.648, 8.875, 24.908], [6.312, 3.628, 23.809], [4.052, 0.767, 14.045], [10.324, 5.354, 21.145], [9.992, 8.683, 21.296], [2.174, 8.876, 23.52], [7.407, 2.08, 18.246], [3.594, 3.717, 21.531], [8.909, 6.846, 21.126], [0.506, 1.546, 19.576], [5.912, 8.65, 19.549], [3.572, 7.135, 21.358], [0.542, 0.129, 21.649], [8.134, 1.574, 20.662], [4.768, 2.037, 17.68], [1.061, 0.127, 23.808], [8.898, 1.877, 24.91], [10.193, 3.632, 25.278], [10.147, 1.884, 23.324], [0.907, 7.122, 21.651], [7.753, 7.126, 25.333], [1.062, 7.127, 23.806], [8.898, 8.876, 24.908], [2.502, 7.125, 25.332], [10.146, 8.886, 23.322], [10.146, 5.385, 23.323], [4.66, 8.866, 21.243], [5.972, 7.272, 17.082], [8.294, 9.244, 20.462], [7.386, 7.256, 19.902], [2.174, 5.375, 23.519], [2.696, 0.29, 15.322], [6.312, 7.127, 23.808], [3.082, 1.701, 19.203], [6.311, 0.126, 23.807], [6.503, 5.409, 19.719], [7.425, 5.376, 23.522], [10.193, 7.132, 25.279], [3.077, 7.21, 17.658], [3.647, 1.876, 24.91], [4.897, 1.882, 23.325], [4.942, 3.631, 25.281], [4.943, 0.128, 25.28], [4.896, 5.385, 23.324], [10.282, 9.508, 17.85], [1.378, 8.968, 14.789], [4.556, 8.688, 17.76], [8.561, 4.296, 13.476], [0.774, 0.835, 14.776], [3.696, 9.238, 16.07], [5.908, 1.712, 15.968], [3.553, 6.393, 14.806], [2.052, 7.293, 15.878], [0.56, 5.885, 19.337], [0.618, 8.968, 19.679], [6.816, 9.828, 15.64], [2.363, 6.93, 19.631], [1.144, 2.097, 17.688], [0.486, 3.887, 17.594], [7.928, 1.034, 16.651], [9.662, 9.758, 13.274], [8.813, 2.422, 13.072], [8.113, 9.937, 17.973], [7.549, 5.942, 13.062], [6.174, 3.622, 21.636], [7.719, 8.213, 16.341], [6.397, 5.27, 16.482], [8.206, 4.86, 17.047], [3.555, 5.432, 19.543], [7.713, 6.77, 15.017], [5.567, 2.082, 19.711], [6.894, 1.636, 12.553], [0.728, 3.613, 21.718], [9.926, 1.16, 17.152], [8.287, 1.479, 14.675], [5.996, 0.586, 14.211], [3.424, 8.543, 12.58], [10.125, 5.688, 17.369], [8.547, 7.338, 18.13], [0.511, 7.746, 17.278]]}, "run_times": ["melt and quench of 2 cells with the learned potential PET-MAD, 64 runs (180 atoms): 3,702 to 5,894 s each on 4 vCPUs (AMD EPYC, Intel Xeon).", "r²SCAN relaxation, 128 runs (180 atoms): 91 to 1,520 s each on 16 vCPUs (AMD EPYC, Intel Xeon).", "HSE06 single point, 4 runs (180 atoms): 464 to 622 s each on 16 vCPUs (AMD EPYC)."]}